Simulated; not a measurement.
{"material": "amorphous Al₀.₆Ca₀.₄O₁.₃ on Ge", "family": "amorphous insulators on silicon, germanium and other cubic channels", "design": {"channel": "Ge", "host": "Al", "guest": "Ca", "share": 0.4, "nitrogen": 0}, "what": "one cell of amorphous Al₀.₆Ca₀.₄O₁.₃", "formula": "Al30Ca20O65", "method": "Quenched from the melt with the learned potential PET-MAD, which also gave the vibrations, and relaxed with its cell in r²SCAN (our DFT code). The gap with vibrations is from one snapshot, so its difference from the gap at rest is noisy. A gap is at Γ. It passes over one filled level for every 20 anions, and up to as many empty ones that are spread over fewer than ten atoms. Our DFT code is version 0.2.0, and VASP is version 6.6.1, in our patched build r10. PET-MAD gives forces in two ways, as the gradient of its energy and by a quicker direct prediction, which needn't agree with it. This cell was quenched with the gradient, and the glasses in the method's own check against measurements with the direct forces. The optical permittivity is from r²SCAN in VASP.", "check_against_measurements": {"summary": "This method failed its check, against internal photoemission from one group on 12 channels and photoemission from seven groups on silicon. Between channels, a change in the insulator's conduction edge over the channel's valence edge was 0.68 eV off (root mean square), where 0.5 was allowed and predicting no change gives 0.70. A change of insulator was 0.69 eV off for electrons, against 0.64, and 0.87 for holes, against 0.92. Without silica, both were about twice as far off as predicting no change. Against internal photoemission, the conduction edges of insulators other than silica lay 0.5 eV too low on silicon, on average, and 0.5 eV too high on germanium. Barriers for holes were 0.7 eV too high on average, and Al₂O₃'s and HfO₂'s on silicon 0.9 to 2.3 eV too high. Nine of the alloy channels weren't compared, SiGe among them. The channel's gap, which the barrier for electrons subtracts, is unchecked, as are the density, the permittivity and the bonds.", "properties": {}}, "caveats": ["By our own rule, a cell is partly crystallised if its cations' strongest Bragg peak is over half a perfect crystal's. Glassy ones have 0.15 to 0.4 of it, and some lie between.", "The hybrid's gaps of these glasses can miss those of real films by about 2 eV either way. Silica's is 9.9 eV against a measured 8.9 (Afanas'ev and Stesmans, 2000)."], "quench_ps": 14.1, "partly_crystallised": false, "density_g_cm3": 2.834, "optical_permittivity_zz": 2.776, "gap_ev": {"r2scan": 4.092, "hse06": 5.111, "dielectric_dependent_pbe0": 6.872, "dielectric_dependent_pbe0_with_vibrations": 6.556}, "cations": {"Al": {"anions_around": 4.133, "median_bond_angstrom": 1.77}, "Ca": {"anions_around": 5.75, "median_bond_angstrom": 2.408}}, "largest_force_left_ev_angstrom": 0.03, "structure_from_learned_potential": {"lattice_angstrom": [[11.597, 0.0, 0.0], [0.0, 11.597, 0.0], [0.0, 0.0, 11.597]], "sites_fractional": [["O", 0.2595, 0.1899, 0.7702], ["O", 0.9614, 0.5634, 0.6581], ["Ca", 0.973, 0.9327, 0.947], ["O", 0.4263, 0.4854, 0.2673], ["Al", 0.5957, 0.975, 0.1569], ["Al", 0.3741, 0.4443, 0.6348], ["Al", 0.2238, 0.544, 0.9981], ["Al", 0.3163, 0.9837, 0.5011], ["O", 0.6576, 0.1081, 0.3677], ["Ca", 0.5786, 0.6056, 0.7504], ["O", 0.896, 0.3553, 0.0362], ["Al", 0.4029, 0.8281, 0.2805], ["Ca", 0.0743, 0.2142, 0.4303], ["O", 0.7396, 0.6804, 0.1375], ["Al", 0.6281, 0.3196, 0.6607], ["Ca", 0.7375, 0.7531, 0.4896], ["Al", 0.4777, 0.4818, 0.0005], ["O", 0.2025, 0.5714, 0.1463], ["O", 0.8926, 0.4947, 0.2173], ["Al", 0.6517, 0.495, 0.4845], ["O", 0.7214, 0.2535, 0.5434], ["Al", 0.8757, 0.3454, 0.1923], ["O", 0.4448, 0.0685, 0.4909], ["Al", 0.4961, 0.232, 0.1084], ["O", 0.3151, 0.4013, 0.5012], ["O", 0.4146, 0.5837, 0.6584], ["Al", 0.7164, 0.1089, 0.8067], ["Ca", 0.4226, 0.2555, 0.4464], ["O", 0.6427, 0.529, 0.2445], ["O", 0.5957, 0.0257, 0.8626], ["O", 0.5417, 0.4519, 0.8683], ["O", 0.4075, 0.188, 0.992], ["O", 0.5345, 0.9, 0.0363], ["Al", 0.0861, 0.1794, 0.1675], ["O", 0.0963, 0.7284, 0.297], ["O", 0.7585, 0.7094, 0.7062], ["O", 0.0853, 0.4922, 0.948], ["O", 0.8574, 0.7181, 0.3231], ["O", 0.7879, 0.5377, 0.4337], ["Al", 0.474, 0.0467, 0.9663], ["Ca", 0.1385, 0.5821, 0.7584], ["Al", 0.5516, 0.3996, 0.2497], ["Ca", 0.3236, 0.708, 0.5481], ["Ca", 0.0166, 0.9446, 0.5013], ["O", 0.5571, 0.6099, 0.4638], ["O", 0.7394, 0.9351, 0.1714], ["O", 0.5769, 0.1066, 0.0874], ["O", 0.9491, 0.7511, 0.8201], ["Al", 0.9654, 0.1485, 0.8045], ["O", 0.1877, 0.1653, 0.2781], ["Ca", 0.8442, 0.0673, 0.2835], ["Al", 0.8104, 0.1319, 0.5841], ["Ca", 0.2468, 0.3943, 0.2303], ["O", 0.3475, 0.9807, 0.9111], ["O", 0.3344, 0.4382, 0.9991], ["O", 0.6802, 0.4588, 0.6314], ["O", 0.8465, 0.0937, 0.8843], ["O", 0.0845, 0.0512, 0.085], ["Al", 0.8041, 0.7089, 0.8537], ["Al", 0.1657, 0.2991, 0.7299], ["O", 0.7465, 0.2981, 0.2588], ["Ca", 0.4047, 0.3092, 0.8379], ["O", 0.1339, 0.2878, 0.0727], ["Al", 0.6158, 0.8767, 0.9087], ["O", 0.9912, 0.9383, 0.3085], ["O", 0.0664, 0.037, 0.8175], ["O", 0.1693, 0.5884, 0.5562], ["O", 0.5066, 0.6243, 0.0364], ["Ca", 0.9378, 0.585, 0.0486], ["O", 0.7208, 0.0448, 0.6685], ["O", 0.3475, 0.8919, 0.6196], ["O", 0.2992, 0.8085, 0.1657], ["Al", 0.7886, 0.5831, 0.281], ["Al", 0.2273, 0.6884, 0.2358], ["O", 0.9032, 0.2034, 0.68], ["O", 0.465, 0.2635, 0.2507], ["Al", 0.688, 0.2531, 0.3899], ["O", 0.9399, 0.7986, 0.1056], ["O", 0.1036, 0.419, 0.3801], ["O", 0.7567, 0.8288, 0.9462], ["Ca", 0.2371, 0.0031, 0.7344], ["Al", 0.0372, 0.3521, 0.976], ["Al", 0.9694, 0.7987, 0.2586], ["Ca", 0.3742, 0.7832, 0.9681], ["Al", 0.171, 0.4437, 0.5108], ["Al", 0.5569, 0.003, 0.4085], ["Al", 0.5953, 0.6452, 0.1526], ["O", 0.6718, 0.2546, 0.7911], ["O", 0.3088, 0.9014, 0.3776], ["O", 0.2436, 0.6606, 0.9066], ["Ca", 0.213, 0.1301, 0.955], ["Al", 0.9119, 0.7032, 0.6759], ["O", 0.9344, 0.7797, 0.5504], ["O", 0.2616, 0.4179, 0.7402], ["Al", 0.7894, 0.8143, 0.0996], ["O", 0.961, 0.2267, 0.2384], ["O", 0.5431, 0.793, 0.8133], ["O", 0.8998, 0.0976, 0.4694], ["O", 0.5211, 0.7271, 0.2552], ["O", 0.6083, 0.8884, 0.4879], ["Al", 0.4674, 0.6082, 0.3422], ["Ca", 0.5409, 0.93, 0.6623], ["O", 0.3335, 0.6813, 0.3513], ["O", 0.0507, 0.277, 0.8421], ["O", 0.0954, 0.337, 0.5996], ["Ca", 0.7173, 0.3948, 0.9373], ["O", 0.478, 0.3268, 0.6455], ["O", 0.1823, 0.0484, 0.5318], ["Ca", 0.1799, 0.9643, 0.2423], ["Ca", 0.0033, 0.613, 0.441], ["Ca", 0.8895, 0.3975, 0.6193], ["O", 0.7901, 0.5759, 0.9176], ["O", 0.5901, 0.3713, 0.4078], ["O", 0.5605, 0.3736, 0.0858], ["O", 0.5022, 0.9525, 0.2719]]}, "structure_after_r2scan": {"lattice_angstrom": [[11.488, -0.073, -0.176], [-0.073, 11.634, 0.014], [-0.176, 0.014, 11.625]], "sites_fractional": [["O", 0.2593, 0.1886, 0.7676], ["O", 0.9618, 0.5653, 0.6631], ["Ca", 0.974, 0.9332, 0.9492], ["O", 0.4221, 0.4858, 0.2707], ["Al", 0.596, 0.9742, 0.1594], ["Al", 0.375, 0.4409, 0.628], ["Al", 0.2232, 0.5435, 0.9993], ["Al", 0.3166, 0.9828, 0.5027], ["O", 0.6565, 0.1063, 0.3657], ["Ca", 0.5797, 0.606, 0.7473], ["O", 0.8977, 0.3542, 0.0361], ["Al", 0.4024, 0.8268, 0.2826], ["Ca", 0.0745, 0.2133, 0.4304], ["O", 0.7369, 0.6824, 0.1363], ["Al", 0.6294, 0.317, 0.657], ["Ca", 0.7339, 0.7509, 0.4884], ["Al", 0.4755, 0.4828, 0.9972], ["O", 0.1961, 0.5725, 0.1456], ["O", 0.8908, 0.4954, 0.2129], ["Al", 0.6569, 0.4924, 0.483], ["O", 0.7192, 0.2515, 0.5425], ["Al", 0.8797, 0.3447, 0.1925], ["O", 0.4462, 0.068, 0.4906], ["Al", 0.4978, 0.2334, 0.1064], ["O", 0.3095, 0.3952, 0.4962], ["O", 0.4177, 0.5805, 0.647], ["Al", 0.7161, 0.1101, 0.8084], ["Ca", 0.4158, 0.2513, 0.4373], ["O", 0.6402, 0.5307, 0.2448], ["O", 0.5947, 0.0267, 0.8635], ["O", 0.5399, 0.4548, 0.867], ["O", 0.4106, 0.1891, 0.9865], ["O", 0.5365, 0.8991, 0.036], ["Al", 0.0924, 0.1803, 0.169], ["O", 0.0957, 0.7279, 0.3009], ["O", 0.7575, 0.7115, 0.7043], ["O", 0.0832, 0.492, 0.9454], ["O", 0.8564, 0.7168, 0.3252], ["O", 0.7947, 0.5312, 0.4329], ["Al", 0.4749, 0.0475, 0.9664], ["Ca", 0.1431, 0.5769, 0.757], ["Al", 0.5462, 0.4023, 0.2489], ["Ca", 0.3217, 0.7098, 0.5464], ["Ca", 0.0126, 0.9464, 0.5042], ["O", 0.5669, 0.6103, 0.462], ["O", 0.741, 0.9348, 0.1733], ["O", 0.5752, 0.1057, 0.0907], ["O", 0.9487, 0.7558, 0.8235], ["Al", 0.966, 0.1484, 0.8074], ["O", 0.1945, 0.1693, 0.2838], ["Ca", 0.8436, 0.0725, 0.2827], ["Al", 0.8093, 0.132, 0.5854], ["Ca", 0.2414, 0.3967, 0.2349], ["O", 0.3453, 0.9803, 0.9133], ["O", 0.3316, 0.4378, 0.999], ["O", 0.6836, 0.4561, 0.6305], ["O", 0.8481, 0.0951, 0.8876], ["O", 0.0908, 0.0526, 0.0874], ["Al", 0.8024, 0.7144, 0.8535], ["Al", 0.1656, 0.2981, 0.7287], ["O", 0.7552, 0.2929, 0.2634], ["Ca", 0.4109, 0.3053, 0.8306], ["O", 0.137, 0.2897, 0.0754], ["Al", 0.6149, 0.8781, 0.9093], ["O", 0.9909, 0.9394, 0.3119], ["O", 0.0665, 0.0372, 0.8196], ["O", 0.1698, 0.5854, 0.555], ["O", 0.5004, 0.6248, 0.0369], ["Ca", 0.9422, 0.5878, 0.0486], ["O", 0.7198, 0.046, 0.6707], ["O", 0.3463, 0.8926, 0.6225], ["O", 0.2947, 0.8085, 0.1676], ["Al", 0.7892, 0.5808, 0.2801], ["Al", 0.2237, 0.6882, 0.2368], ["O", 0.9027, 0.2046, 0.683], ["O", 0.465, 0.2639, 0.2469], ["Al", 0.6869, 0.2515, 0.3879], ["O", 0.9405, 0.7996, 0.1093], ["O", 0.0956, 0.4182, 0.3781], ["O", 0.7582, 0.8328, 0.9464], ["Ca", 0.2363, 0.0022, 0.736], ["Al", 0.0383, 0.352, 0.9764], ["Al", 0.9681, 0.7995, 0.2627], ["Ca", 0.3716, 0.7844, 0.9721], ["Al", 0.167, 0.442, 0.5085], ["Al", 0.5557, 0.0021, 0.4085], ["Al", 0.5925, 0.6475, 0.153], ["O", 0.6697, 0.2547, 0.7907], ["O", 0.3114, 0.898, 0.3812], ["O", 0.2443, 0.6587, 0.9071], ["Ca", 0.2141, 0.1326, 0.9544], ["Al", 0.9126, 0.7045, 0.6796], ["O", 0.9369, 0.7791, 0.5538], ["O", 0.2661, 0.4154, 0.7355], ["Al", 0.7889, 0.8155, 0.1], ["O", 0.9667, 0.2253, 0.2363], ["O", 0.545, 0.7921, 0.8119], ["O", 0.8978, 0.0991, 0.4719], ["O", 0.5198, 0.7268, 0.2556], ["O", 0.6057, 0.8865, 0.4877], ["Al", 0.4686, 0.6085, 0.3436], ["Ca", 0.5434, 0.9286, 0.6616], ["O", 0.3341, 0.6805, 0.3521], ["O", 0.0552, 0.276, 0.8442], ["O", 0.0913, 0.3374, 0.5989], ["Ca", 0.7186, 0.4003, 0.9342], ["O", 0.4782, 0.3242, 0.6397], ["O", 0.1825, 0.0475, 0.5292], ["Ca", 0.1797, 0.9651, 0.2467], ["Ca", 0.0002, 0.6147, 0.4451], ["Ca", 0.8901, 0.3988, 0.6178], ["O", 0.7887, 0.5814, 0.9171], ["O", 0.5914, 0.3706, 0.4039], ["O", 0.5597, 0.3765, 0.086], ["O", 0.5005, 0.9511, 0.2708]]}, "run_times": ["r²SCAN and HSE06 on the channel's crystal in our DFT code (8 atoms): 44 s on 16 vCPUs (Intel Xeon).", "melt and quench of the insulator on the channel with PET-MAD, 10 runs (249 atoms): 750 to 1,465 s each on 16 vCPUs (AMD EPYC, Intel Xeon).", "r²SCAN relaxation of the stack in our DFT code, 10 runs (249 atoms): 299 to 628 s each on 16 vCPUs (AMD EPYC, Intel Xeon).", "melt, quench and vibrations of the glass with PET-MAD, on its energy's gradient, 6 runs (115 atoms): 3,771 to 4,023 s each on 4 vCPUs (AMD EPYC).", "r²SCAN relaxation of the glass in our DFT code, 6 runs (115 atoms): 104 to 429 s each on 16 vCPUs (AMD EPYC, Intel Xeon).", "levels of the glass in our DFT code, once with HSE06 and twice with dielectric-dependent PBE0, 6 runs (115 atoms): 161 to 285 s each on 16 vCPUs (AMD EPYC, Intel Xeon)."]}